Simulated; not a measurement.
{"formula": "YCu4Si3", "space_group": "P4/mmm", "property": "electric field gradients and quadrupole couplings", "method": {"name": "r²SCAN", "program": "dft", "known_error": "In our tests on 74 crystals, 83 quadrupole couplings of various elements lay typically 10% from the measured ones, and within 25% four times in five, though small ones can be far off."}, "notes": ["The gradients are for atoms at rest. Vzz is the tensor's principal value of largest size. A coupling is the size of eQVzz/h, for the isotope's tabulated quadrupole moment Q (Stone, IAEA, INDC(NDS)-0833, 2021). A site's number counts its element's sites in the structure's order."], "caution": "Some of these results are doubtful; see the notes after them.", "structure": {"cell": {"a": 3.977, "c": 7.522}, "sites": [["Y", "1a", 0, 0, 0], ["Cu", "4i", 0, 0.5, 0.3252], ["Si", "1b", 0, 0, 0.5], ["Si", "2h", 0.5, 0.5, 0.1542]], "relaxed_in": "r²SCAN", "starting_structure": "a calculated one from the Alexandria database"}, "values": {"sites": {"Y": {"Vzz_1e21_V_per_m2": 1.86, "asymmetry": 0.0}, "Cu": {"Vzz_1e21_V_per_m2": 1.59, "asymmetry": 0.33, "Vzz_axis": "at right angles to c", "isotope": "63Cu", "quadrupole_coupling_size_MHz": 8.46, "highest_NQR_line_MHz": 4.31}, "Si1": {"Vzz_1e21_V_per_m2": 2.21, "asymmetry": 0.0}, "Si2": {"Vzz_1e21_V_per_m2": 0.43, "asymmetry": 0.0}}}, "ground_state": {"method": "r²SCAN", "program": "dft", "energy_above_hull_meV_per_atom": 38, "magnetic_order": "none"}, "notes_on_the_results": {"notes": ["By Löwdin's projections, Cu's d orbitals hold 9.70 electrons, and dxy + dx²−y² − (dxz + dyz)/2 − dz² is +0.02, with z along the axis of Vzz. These counts move charge from anions to cations, so they compare only between sites with like neighbours, and to about 0.03 electron. A positive imbalance makes Vzz more positive, but uneven p orbitals, which aren't counted, often outweigh it.", "At Y, Si1 and Si2, a coarser mesh of k-points may change the gradient by up to a quarter, or by 0.04 × 10²¹ V/m² where it is small."]}, "run_times": {"this_property": ["r²SCAN single point with electric field gradients (8 atoms, 3,388 k-points): 15 s on 16 vCPUs (AMD EPYC).", "r²SCAN single point with electric field gradients (8 atoms, 1,536 k-points): 26 s on 4 vCPUs (AMD EPYC).", "r²SCAN single point (8 atoms, 810 k-points): 16 s on 4 vCPUs (AMD EPYC).", "Together these used 6.8 vCPU-minutes."]}}